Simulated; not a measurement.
{"conductor": "Cu (fcc)", "space_group": "Fm-3m (225)", "shape": "a free-standing wire along [111]", "atoms_in_the_bare_cut's_repeat": "Cu69", "nominal_diameter_nm_at_r²SCAN's_lattice": 1.27, "series": ["The wires of Cu (fcc) along [111]", "Conductors' bare wires of about 1.25 nm in diameter"], "about": "The ballistic conductance counts the channels that are open along the current, with the atoms at rest. It's the most that this perfect periodic structure could pass, with ideal contacts, and isn't a resistivity: a real line conducts far less once it's longer than a mean free path, and roughness can scatter its surface's states most.", "method": "Plane-wave PAW DFT in VASP, in r²SCAN, PBEsol and RPBE, at 450 eV, with the datasets Cu, about 11 Å of vacuum and no dipole correction. The structure is r²SCAN's, and in PBEsol and RPBE it's scaled evenly to that method's own bulk volume, without being relaxed again. The self-consistent run, which gives the work function, has a Gaussian smearing of 0.06 eV, and k-points that span 60 Å or more. In its fixed potential we took the bands and their slopes at 33 k-points in r²SCAN, on a mesh that is 3 times as fine near the Fermi level. Our own script then continued each level linearly across its cell of that mesh, found the chemical potential at 300 K, and averaged the number of open channels over the electrons' energies. The bulk's values are calculated likewise, along the same direction. The nominal diameter and cross-section are those of a cylinder that holds the conductor's atoms at the bulk's mean volume for an atom. The excess energy is at 0 K, over as much of the bulk crystal as its atoms make. 1 fΩ m² is 10⁻¹⁵ Ω m², and one quantum is 77.5 µS.", "structure_found_by": "Of the round cuts of about this diameter through the crystal, we took the one that breaks the fewest bonds for its girth, by a count of bonds and not by DFT. It keeps r²SCAN's bulk lattice along its axis, in the shortest repeat. PBEsol relaxed all its atoms, both as cut and from a shaken start with no symmetry. The shaken one ended no lower, to within 17 meV, so r²SCAN then relaxed the other. Longer repeats and other packings weren't searched, so it needn't be the lowest form, and a real wire might reconstruct or break up. r²SCAN's relaxation has 0.1 eV of smearing, and k-points that span 40 Å or more. With those it also tried a start with parallel moments and one with mixed signs. No moment of 0.1 μB stayed that lowers the cell by 3 meV, so the final runs start with no spin.", "tests": "Our sums gave free electrons' exact conductance within 1% in one, two and three dimensions, but they can miscount at a node or a small gap, usually upwards, unless the mesh there is very fine. Several metals' bulk conductances are within about 1% of those that a second code, our DFT code, gave by another method, and CoSi's and CuAl2's within 3%. A finer mesh moved most tested bulks' by at most about 1%. In six wires, of Cu, Ru, Mo, NiAl, CoSi and NbAs, a cutoff of 600 eV, 5 Å more vacuum or denser k-points in the self-consistent run moved r²SCAN's conductance by at most 1.3%, its excess energy by 0.2% and its work function by 0.09 eV (2%). Two other settings matter more. ", "lab_check": "The conductance hasn't been checked against measurements. The work functions missed our check, on 24 clean faces of ten elements, in films of 1.5 nm or more, against Derry, Kern and Worth's recommended values (as arXiv:1902.07811 quotes them). On average r²SCAN's were 0.28 eV (5.9%) off, PBEsol's 0.20 eV (4.2%) and RPBE's 0.41 eV (8.7%), mostly too low, where our mark was 5%. Their changes between faces were 38 to 43% off, against a mark of 35%, though about 89% had the right sign.", "results": {"r²SCAN": {"ballistic_conductance_along": {"[111]": {"in_quanta_of_2e2_over_h": 10.7, "per_area_of_the_cross_section_per_fOhm_m2": 0.649, "the_bulk's_per_fOhm_m2": 1.12, "over_the_bulk's": 0.58, "quanta_with_the_chemical_potential_shifted_by_eV": {"-0.2": 12.1, "-0.1": 13.4, "+0.1": 11.2, "+0.2": 10.4}, "conductivity_over_the_bulk's_if_all_states_had_one_lifetime": 0.285}}, "density_of_states_at_the_chemical_potential_per_eV_and_atom_of_the_conductor": 0.418, "the_bulk's_density_of_states": 0.282, "work_function_eV": 4.31, "excess_energy_eV_per_atom": 0.431, "excess_energy_per_nominal_surface_J_m2": 1.92}, "PBEsol": {"lengths_scaled_by": 0.9966, "ballistic_conductance_along": {"[111]": {"in_quanta_of_2e2_over_h": 11.3, "per_area_of_the_cross_section_per_fOhm_m2": 0.694, "the_bulk's_per_fOhm_m2": 1.12, "over_the_bulk's": 0.617, "quanta_with_the_chemical_potential_shifted_by_eV": {"-0.2": 11.9, "-0.1": 13.4, "+0.1": 11.1, "+0.2": 10.8}, "conductivity_over_the_bulk's_if_all_states_had_one_lifetime": 0.297}}, "density_of_states_at_the_chemical_potential_per_eV_and_atom_of_the_conductor": 0.447, "the_bulk's_density_of_states": 0.295, "work_function_eV": 4.41, "excess_energy_eV_per_atom": 0.445, "excess_energy_per_nominal_surface_J_m2": 2.0}, "RPBE": {"lengths_scaled_by": 1.0272, "ballistic_conductance_along": {"[111]": {"in_quanta_of_2e2_over_h": 11.3, "per_area_of_the_cross_section_per_fOhm_m2": 0.65, "the_bulk's_per_fOhm_m2": 1.06, "over_the_bulk's": 0.61, "quanta_with_the_chemical_potential_shifted_by_eV": {"-0.2": 12.3, "-0.1": 12.4, "+0.1": 11.4, "+0.2": 9.57}, "conductivity_over_the_bulk's_if_all_states_had_one_lifetime": 0.325}}, "density_of_states_at_the_chemical_potential_per_eV_and_atom_of_the_conductor": 0.442, "the_bulk's_density_of_states": 0.309, "work_function_eV": 4.13, "excess_energy_eV_per_atom": 0.323, "excess_energy_per_nominal_surface_J_m2": 1.37}}, "agreement_on_the_conductance_per_area": {"[111]": {"range_across_methods_as_percent_of_their_mean": 7, "it_is": "below the bulk's in every method"}}, "inside_the_wire": {"about": "In r²SCAN. The shares of the conductance along [111] weigh each state by its projections on the atoms' spheres, which favour d orbitals.", "a_bond_joins_atoms_of_the_ideal_cut_within_A": 3.03, "percent_of_the_bulk's_bonds_lost": 20, "mean_change_in_a_bond's_length_percent": -1.0, "widest_distance_across_between_nuclei_A": 11.6, "percent_of_atoms_that_lost_a_bond": 61, "percent_of_the_conductance_on_those": 58}, "structure_in_r²SCAN": {"repeat_A": [[6.1932, 0.0, 0.0]], "currents'_directions": {"[111]": [1.0, 0.0, 0.0]}, "atoms_A": [["Cu", 0.0, 5.082, 9.63], ["Cu", 4.129, 5.803, 10.891], ["Cu", 2.064, 6.533, 9.625], ["Cu", 4.129, 5.8, 8.367], ["Cu", 2.064, 4.346, 10.886], ["Cu", 0.0, 7.262, 10.89], ["Cu", 2.054, 4.359, 8.367], ["Cu", 4.139, 3.624, 9.636], ["Cu", -0.007, 5.065, 12.145], ["Cu", 0.008, 7.251, 8.362], ["Cu", 4.129, 7.981, 9.633], ["Cu", 2.064, 6.534, 12.14], ["Cu", -0.007, 5.083, 7.108], ["Cu", 0.007, 2.898, 10.893], ["Cu", 2.063, 6.523, 7.107], ["Cu", 4.13, 3.616, 12.14], ["Cu", 0.0, 2.915, 8.379], ["Cu", 2.066, 8.706, 10.887], ["Cu", 4.127, 7.982, 12.141], ["Cu", 4.125, 5.797, 13.391], ["Cu", 2.069, 8.695, 8.371], ["Cu", 4.091, 3.637, 7.138], ["Cu", 2.102, 2.2, 9.627], ["Cu", 4.155, 7.958, 7.139], ["Cu", 2.039, 4.361, 13.369], ["Cu", -0.013, 9.399, 9.625], ["Cu", 0.013, 7.235, 13.372], ["Cu", 4.125, 5.797, 5.81], ["Cu", 2.068, 2.13, 12.161], ["Cu", 2.045, 4.321, 5.818], ["Cu", 4.148, 1.398, 10.88], ["Cu", -0.003, 7.278, 5.815], ["Cu", 0.0, 9.468, 12.164], ["Cu", 0.003, 2.874, 13.44], ["Cu", 2.054, 2.177, 7.05], ["Cu", 4.139, 1.39, 8.408], ["Cu", 2.058, 8.723, 13.438], ["Cu", 4.135, 10.201, 10.881], ["Cu", -0.006, 9.427, 7.046], ["Cu", 0.006, 5.013, 14.688], ["Cu", 2.05, 6.58, 14.684], ["Cu", 4.144, 10.208, 8.403], ["Cu", 0.005, 2.89, 5.832], ["Cu", -0.004, 0.696, 9.635], ["Cu", 2.034, 8.709, 5.829], ["Cu", 4.159, 3.601, 14.672], ["Cu", 2.1, 10.906, 9.632], ["Cu", 4.093, 7.995, 14.675], ["Cu", -0.005, 5.085, 4.671], ["Cu", 0.005, 0.787, 12.114], ["Cu", 2.047, 6.508, 4.671], ["Cu", 4.146, 1.499, 13.347], ["Cu", 0.0, 0.801, 7.16], ["Cu", 4.159, 3.638, 4.722], ["Cu", 2.065, 10.81, 12.113], ["Cu", 4.127, 10.093, 13.351], ["Cu", 2.035, 0.108, 10.834], ["Cu", 4.07, 7.956, 4.725], ["Cu", 4.16, 1.512, 5.993], ["Cu", 2.033, 0.144, 8.358], ["Cu", 2.123, 2.269, 14.575], ["Cu", 4.138, 5.801, 15.817], ["Cu", 2.056, 10.8, 7.161], ["Cu", -0.043, 9.328, 14.579], ["Cu", 0.042, 11.489, 10.834], ["Cu", 4.075, 10.08, 5.987], ["Cu", 2.119, 4.424, 15.783], ["Cu", -0.044, 7.178, 15.784], ["Cu", 0.045, 11.461, 8.37]]}, "run_times": ["r²SCAN relaxation of a bulk crystal, in VASP (1 atoms): 18 s on 16 vCPUs (AMD EPYC).", "r²SCAN bands of a bulk crystal, in VASP (1 atoms): 175 s on 16 vCPUs (AMD EPYC).", "PBEsol relaxation of a bulk crystal, in VASP, 2 runs (1 atoms): 5 to 10 s each on 16 vCPUs (AMD EPYC).", "PBEsol bands of a bulk crystal, in VASP (1 atoms): 83 s on 16 vCPUs (AMD EPYC).", "RPBE relaxation of a bulk crystal, in VASP, 2 runs (1 atoms): 6 to 14 s each on 16 vCPUs (AMD EPYC).", "RPBE bands of a bulk crystal, in VASP (1 atoms): 78 s on 16 vCPUs (AMD EPYC).", "PBEsol relaxation of a wire, in VASP, 2 runs (69 atoms): 3,697 to 4,454 s each on 32 vCPUs (AMD EPYC).", "r²SCAN relaxation of a wire, in VASP (69 atoms): 8,738 s on 32 vCPUs (Intel Xeon).", "r²SCAN single point of a wire, in VASP, 2 runs (69 atoms): 7,091 to 7,155 s each on 32 vCPUs (Intel Xeon).", "r²SCAN bands of a wire, in VASP (69 atoms): 11,654 s on 32 vCPUs (AMD EPYC).", "r²SCAN single point of a bulk crystal, in VASP (1 atoms): 39 s on 16 vCPUs (AMD EPYC).", "PBEsol bands of a wire, in VASP (69 atoms): 8,365 s on 32 vCPUs (AMD EPYC).", "PBEsol single point of a bulk crystal, in VASP (1 atoms): 25 s on 16 vCPUs (AMD EPYC).", "RPBE bands of a wire, in VASP (69 atoms): 12,425 s on 32 vCPUs (Intel Xeon).", "RPBE single point of a bulk crystal, in VASP (1 atoms): 22 s on 16 vCPUs (AMD EPYC)."]}